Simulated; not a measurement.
{"property": "migration barrier of a dopant or an impurity", "host": "La2O3", "host_structure": "hexagonal", "guest": "Pd", "defect": "interstitial Pd", "charge": 2, "unpaired_electrons": 0, "choice_of_charge": "A rough first look in r²SCAN tried the charges +2, +1 and 0. This one was taken as the lowest of those over part of the gap. It needn't be the stable one at a given Fermi level.", "definition": "The highest point of the lowest path that was found on which the guest can travel without end in at least one direction, counted from the defect's lowest form (a form is a relaxed local minimum), at a fixed charge and spin. As for diffusion in equilibrium, the path needn't pass through that form, though a guest that starts there has to get out of it first. The guest may take a host atom's site while that atom stays beside it (within 3.3 Å for the lowest form, unless the path has a lower one, and about 4.7 Å on the way, or 0.3 Å more in the larger cell). It leaves out the energy to form the defect, and any trapping at others.", "method": "Plane-wave PAW DFT in our DFT code, on the host's r²SCAN lattice, with the supercell fixed and all atoms free. Forms were relaxed from many starts and joined by climbing-image elastic bands, in r²SCAN at 420 eV, in 90 sites with one mean-value k-point. The search then went on from its low forms and hops in 240 sites with the Γ point. In all it took 260 relaxations and 174 bands in r²SCAN. r²SCAN's barrier is from single points on the deciding structures, at 520 eV with one mean-value k-point. HSE06's adds to each of those the change from r²SCAN to HSE06 in the 90-site cell, where both relaxed the forms and the bands. HSE06 had no search of its own. The barrier has no spin polarisation. Single points at 420 eV, with the searches' k-points, then tested the lowest form and the highest saddle against r²SCAN's triplet and, if that lay under 2.5 eV above, against a start with opposite spins. Warnings about magnetism can come from those. A charged cell has a uniform background, and no correction, which would nearly cancel in a barrier. There is no zero-point, thermal, spin–orbit or added dispersion term.", "known_errors": "Against measured barriers of interstitials, r²SCAN missed 13 in covalent semiconductors, mostly silicon, by 0.11 eV on average (at worst 0.75 too low); 5 of H, Li and He in TiO₂, SnO₂ and In₂O₃ by 0.42 eV on average (at worst 1.15 too low); and 10 loosely measured ones, most in nitrides, by 0.43 eV on average (at worst 1.15 too low). HSE06 did about as well. None was of a halogen or in HfO₂, ZrO₂ or Al₂O₃, and a measured barrier can include trapping or be along a harder direction. The search can miss a lower form or path. A second one, with other random starts and twice the effort, moved 3 of 97 barriers by over 0.1 eV. VASP, on the same structures, came within 0.02 eV of 18 r²SCAN barriers of closed-shell defects in hosts with a gap, on average, and 0.11 at worst.", "migration_barrier_eV": {"r2SCAN": 1.6, "HSE06": 1.61}, "r2SCAN_barrier_is_for_travel": "within the (0 0 1) plane", "directions": {"about": "These are r²SCAN's as relaxed, and those by extent count from form A. Directions and planes are in the conventional cell, and stand for their equivalents, which together may span more dimensions than one path does. All but the lowest had a lighter search, and so are upper bounds.", "r2SCAN_barriers_by_extent_of_travel_eV": {"within the (0 0 1) plane": 1.61, "in all three dimensions": 2.63}}, "path": {"about": "Structures and energies here are r²SCAN's as relaxed, before the final single points, and energies count from form A. A letter stands for all of a form's copies by symmetry, and a hop may be taken either way. Up to five of the lowest forms are listed, with those on the path. Other atoms than those named may lie well off their sites.", "forms": {"A": {"r2SCAN_energy_eV": 0.0, "is": "Pd between the sites. Nearest to the guest are 4 O at 2.06 to 2.12 Å."}, "B": {"r2SCAN_energy_eV": 0.06, "is": "Pd between the sites. Nearest to the guest are 4 O at 2.10 Å."}, "C": {"r2SCAN_energy_eV": 0.15, "is": "Pd between the sites. Nearest to the guest are 4 O at 2.01 to 2.12 Å."}, "D": {"r2SCAN_energy_eV": 0.54, "is": "Pd between the sites. Nearest to the guest are 4 O at 2.06 Å."}, "E": {"r2SCAN_energy_eV": 1.21, "is": "Pd between the sites. Nearest to the guest are 4 O at 2.02 to 2.11 Å."}}, "hops": [{"hop": 1, "between": ["A", "E"], "largest_moves": "Pd by 1.9 Å and O by 1.1 Å", "r2SCAN_energies_along_it_eV": [0.0, 0.25, 0.88, 1.22, 1.61, 1.39, 1.21], "is_the_highest": true}], "a_sequence_of_hops_that_repeats": [1, 1], "at_the_highest_saddle": "Nearest to the guest are 3 O at 1.99 to 2.08 Å."}, "other_spins_with_energies_over_this_lowest_form": [{"unpaired_electrons": 2, "lowest_form_eV": {"r2SCAN": 0.2, "HSE06": 0.39}, "top_of_its_path_eV": {"r2SCAN": 2.11, "HSE06": 2.32}}], "r2SCAN_as_relaxed_by_sites_in_the_supercell_eV": {"90": 1.66, "240": 1.61, "90, for the larger cell's form and saddle": 1.66}, "structures": {"about": "The cells are the host's r²SCAN ones. The atoms are those within 4.5 Å of the guest, in Å from it, as r²SCAN relaxed them. The saddle needn't lie beside the lowest form.", "space_group": "P-3m1 (164)", "conventional_cell_ang": [[3.936, 0.0, 0.0], [-1.968, 3.408, 0.0], [0.0, 0.0, 6.124]], "supercell_ang": [[15.743, 0.0, 0.0], [-7.872, 13.634, 0.0], [0.0, 0.0, 18.372]], "lowest_form": ["Pd 0.00 0.00 0.00", "O 0.13 1.91 0.77", "O 1.72 -0.84 0.77", "O -1.77 0.90 -0.73", "O -0.11 -1.98 -0.73", "O -2.19 -1.26 1.10", "O 1.94 1.12 -1.86", "La 2.00 -1.23 -1.75", "La -0.06 2.35 -1.75", "La -0.18 -2.37 1.77", "La -2.14 1.02 1.77", "La -2.22 -1.28 -1.59", "La 1.99 1.15 2.05", "O -0.15 -0.09 3.24", "O -0.31 -0.18 -3.27", "O 3.75 2.16 0.91"], "highest_saddle": ["Pd 0.00 0.00 0.00", "O 1.01 0.30 1.69", "O -0.66 -0.75 -1.72", "O -1.99 0.11 0.60", "La -0.86 -1.18 2.32", "La 1.41 0.42 -2.35", "O 1.27 2.35 -0.93", "O 2.83 -0.67 -0.82", "O -0.79 -3.05 0.91", "La -2.77 0.32 -1.77", "La 1.25 2.65 1.55", "La -0.77 -3.17 -1.56", "La 3.17 -0.86 1.58", "O -1.06 1.56 3.24", "O -0.73 1.73 -3.25", "O -2.73 2.51 -0.93", "O -0.72 3.68 0.84", "La -2.65 2.49 1.51", "La -0.72 3.65 -1.60", "O 1.21 -2.29 3.12", "O 1.46 -2.09 -3.24"]}, "warnings_in_any_run_including_those_set_aside": {"cutoff_below_recommended": "The cutoff of 420 eV is below the recommended 500 eV.", "changed_orbitals": "An atom's p, d or f electrons moved to other orbitals or atoms between two SCF runs.", "neb_electronic_states": "The barrier may be based on energies from two different electronic states.", "neb_end_point": "The first end point is at least 0.046 eV higher than another geometry on the same side of the energy maximum, so the barrier from this end point is underestimated.", "lost_moment": "An atom or the cell lost its initial magnetic moment.", "changed_spin": "The magnetic moment of an atom or the cell changed by 0.2 Bohr magnetons between two SCF runs."}, "run_times": ["a first look at one charge, with several r²SCAN relaxations side by side, in our DFT code (91 atoms): 569 s on 16 vCPUs (AMD EPYC).", "a stretch of the search, which is many r²SCAN relaxations and elastic bands, in our DFT code, 9 runs (91 to 241 atoms): 3,814 to 6,970 s each on 16 vCPUs (AMD EPYC).", "r²SCAN single point, in our DFT code, 6 runs (91 atoms): 18 to 40 s each on 16 vCPUs (AMD EPYC, Intel Xeon).", "r²SCAN single point, at the higher cutoff and on the finer mesh, in our DFT code, 6 runs (241 atoms): 143 to 334 s each on 16 vCPUs (AMD EPYC).", "relaxations in r²SCAN and then in HSE06, in our DFT code, 4 runs (91 atoms): 116 to 344 s each on 16 vCPUs (AMD EPYC).", "elastic bands in r²SCAN and then in HSE06, with their ends' relaxations, in our DFT code, 2 runs (91 atoms): 662 to 1,887 s each on 16 vCPUs (AMD EPYC).", "HSE06 single point, in our DFT code, 2 runs (91 atoms): 107 to 222 s each on 16 vCPUs (AMD EPYC).", "r²SCAN single points that test a closed shell against spin-polarised states, in our DFT code (241 atoms): 467 s on 16 vCPUs (AMD EPYC).", "r²SCAN and HSE06 single points that test a closed shell against spin-polarised states, in our DFT code, 2 runs (91 atoms): 515 to 707 s each on 16 vCPUs (AMD EPYC).", "a stretch of the search, which is many r²SCAN relaxations and elastic bands, in our DFT code (241 atoms): 3,138 s on 32 vCPUs (AMD EPYC)."]}